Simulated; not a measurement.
{"formula": "CdTe", "space_group": "I4/m", "property": "band gap", "method": {"name": "HSE06, without phonons or spin–orbit coupling, but for the values that name the coupling", "program": "dft", "known_error": "In our tests on 150 semiconductors to which it gave 1 to 4 eV, HSE06 missed the measured gap by 0.3 eV on average, and was up to about 1 eV too narrow in ionic ones."}, "notes": ["The change that spin–orbit coupling makes to the gap is from HSE06 made self-consistent with it.", "In our tests on 16 gaps under 4 eV, HSE06 with the coupling was 0.2 eV narrower than measured on average, and it can be 1 eV narrower in an ionic crystal."], "structure": {"cell": {"a": 11.966, "c": 4.562}, "sites": [["Cd", "8h", 0.1246, 0.3067, 0], ["Te", "8h", 0.1043, 0.7297, 0]], "relaxed_in": "r²SCAN+rVV10", "starting_structure": "a calculated one from the Alexandria database"}, "values": {"band_gap_eV": 1.64, "gap_type": "direct", "valence_top_at": "Γ", "conduction_bottom_at": "Γ", "least_direct_gap_eV": 1.64, "band_gap_with_spin_orbit_eV": 1.45, "least_direct_gap_with_spin_orbit_eV": 1.45}, "measured": ["Measured on CdTe (sphalerite, F-43m): band gap 1.5 eV (at Γ).", "Measured on CdTe (F-43m): band gap 1.44 eV.", "Measured on CdTe (F-43m): band gap 1.47 eV (300 K).", "Measured on CdTe (F-43m): band gap 1.45 eV (298 K).", "Measured on CdTe (zinc blende, F-43m): band gap 1.47 eV (298 K).", "Measured on CdTe (zinc blende, F-43m): band gap 1.5 eV."], "ground_state": {"method": "r²SCAN+rVV10", "program": "dft", "energy_above_hull_meV_per_atom": 138, "band_gap_eV": 1.27, "band_gap_with_spin_orbit_eV": 1.12, "magnetic_order": "none"}, "notes_on_the_results": {"notes": ["The remaining notes are on the crystal's structure and ground state.", "The crystal lies 138 meV per atom above another structure of this formula, a measured one (COD 9008840) in space group F-43m."]}, "run_times": {"this_property": ["HSE06 single point with band energies (8 atoms, 81 k-points, bands at 2 k-points): 29 s on 16 vCPUs (AMD EPYC).", "HSE06 single point (8 atoms, 24 k-points): 10 s on 16 vCPUs (AMD EPYC).", "HSE06+SOC single point (8 atoms, 24 k-points): 79 s on 16 vCPUs (AMD EPYC).", "Together these used 31 vCPU-minutes."]}}